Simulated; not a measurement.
{"formula": "Mg7Si4O14(OH)2", "space_group": "C2", "property": "the elastic constants, and the bulk, shear and Young's moduli", "method": {"name": "small strains, starting from the crystal as relaxed in r²SCAN", "program": "our DFT code", "run_in": "r²SCAN", "as_run": ["Our DFT code strained the relaxed crystal, in r²SCAN."], "by_quantity": ["elastic constant C₁₁, elastic constant C₁₂, elastic constant C₁₃, elastic constant C₃₃, elastic constant C₄₄, elastic constant C₆₆: r²SCAN; in the model cell's axes, which needn't be the real crystal's"], "in_general": "The cell is strained slightly along each independent direction, its atoms are relaxed, and the elastic constants are read from the stresses, in the ground state's own method and magnetic order. The moduli are Hill's means for a dense polycrystal at 0 K. They say how a perfect crystal gives at first, and nothing of when it yields or breaks. Our DFT code, VASP or ABINIT gives the forces and stresses, and our own scripts fit the constants to them. Outside our DFT code they also relax the atoms, and they correct VASP's stress for its cutoff.", "caveats": ["Real hydrous wadsleyite has its Mg vacancies mostly on one site, at random, with H on the O beside them. This is an ordered model of it."]}, "notes": ["Our DFT code strained the relaxed crystal, in r²SCAN."], "structure": {"cell": {"a": 10.192, "b": 11.598, "c": 5.668, "beta": 126.4}, "sites": [["Mg", "2a", 0, 0, 0], ["Mg", "2a", 0, 0.269, 0], ["Mg", "2b", 0, -0.0079, 0.5], ["Mg", "4c", 0.2211, 0.6344, 0.98], ["Mg", "4c", 0.2279, 0.3785, -0.0504], ["H", "4c", 0.0669, 0.1689, 0.4108], ["Si", "4c", 0.1371, 0.5054, 0.382], ["Si", "4c", 0.1341, 0.7612, 0.3888], ["O", "4c", 0.0106, 0.4004, 0.2515], ["O", "4c", 0.0044, 0.869, 0.2533], ["O", "4c", 0.0184, 0.1287, 0.7683], ["O", "4c", 0.0346, 0.6329, 0.2873], ["O", "4c", 0.2489, 0.5073, 0.2595], ["O", "4c", 0.2511, 0.509, 0.7432], ["O", "4c", 0.2414, 0.7544, 0.2642], ["O", "4c", 0.2475, 0.7599, 0.7493]], "relaxed_in": "r²SCAN", "starting_structure": "a guess, made by putting two H in place of one Mg in eight in wadsleyite from the Crystallography Open Database"}, "values": {"bulk_modulus_in_GPa": 146, "shear_modulus_in_GPa": 96, "Young's_modulus_in_GPa": 237}, "notes_on_the_results": {"notes": ["Elastic constants in GPa (atoms relaxed under strains of about 1%, x along a and y in the plane of a and b): C₁₁ = 267, C₁₂ = 67.3, C₁₃ = 89.3, C₂₂ = 302, C₂₃ = 74.4, C₃₃ = 292, C₄₄ = 93.0, C₅₅ = 95.8, C₆₆ = 87.9, C₁₅ = −22.7, C₂₅ = 12.9, C₃₅ = −13.3, C₄₆ = 2.8.", "A polycrystal, by Hill's mean: bulk modulus 146 GPa, shear modulus 96.3 GPa, Young's modulus 237 GPa, Poisson's ratio 0.23."]}, "run_times": {"this_calculation": ["Our DFT code, r²SCAN relaxation in a fixed cell for the elastic constants, 9 runs (29 atoms, 72 k-points): from 14 s (4 steps) to 77 s (5 steps) on 16 vCPUs, summing to 5.7 min."]}}